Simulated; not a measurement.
{"title": "Diffusion of Ag through Ru, by vacancies", "series": ["Ag in elemental metals, on the host's site", "Guests in Ru, on the host's site"], "method": "Plane-wave PAW DFT in our DFT code, in a neutral periodic cell of the ideal crystal, of fixed size, at 0 K, with no zero-point energy or spin–orbit coupling. The learned potential PET-OMat-S 1.0 proposed starting structures, and gives none of the values. r²SCAN relaxed them with quicker settings: a 3×3×2 k-mesh, a smearing of 0.2 eV, coarser grids, larger cores for a host's late metals, and plane waves that fade out around 390 eV. r²SCAN's energies are single points at those structures, on a 6×6×5 mesh (interpolated from a coarser one) with that cutoff at 450 eV and a search for lower electronic and magnetic states, and are extrapolated from a smearing of 0.1 eV to none. PBEsol, RPBE and optB86b-vdW gave single points on the coarse mesh, with spin only where r²SCAN has moments and with those structures stretched to each one's own lattice, and take r²SCAN's correction for the mesh.", "search": "The potential found 7 forms and tried 32 paths between them. r²SCAN then made 8 relaxations, screened the saddles that could matter by single points, and made 10 climbing-image elastic bands, from bent starts. No saddle's vibrations were calculated. The search allows one vacancy, within 4.8 Å of the guest, and at most one host atom on a wrong site, so it leaves out clusters of vacancies. This is diffusion through the perfect lattice, while in a real film grain boundaries are often much faster.", "definitions": "The migration barrier is the highest saddle of the lowest path found on which the guest can travel without end, over the defect's lowest form. The pair has to travel as a whole, so the vacancy must also get round the guest, or leave it and come back. A binding energy is positive where the two attract. The activation energies are the highest saddle over the lone guest on its site, with and without the cost of making the vacancy, and hold at low temperature while few guests are paired. But where a vacancy costs less than the binding energy, most guests on these sites are paired in equilibrium, so the one with equilibrium vacancies counts from the pair, and equals the migration barrier. Clusters aren't allowed for. A guest that prefers another sort of site has to pay that difference too. A removed host atom joins the host. A relaxation volume is by how much the defect would swell the crystal at a fixed shape (which the bulk modulus also assumes), and directions are on the conventional cell's three axes.", "known_errors": "Against measurements, the main method's activation energies were 7% off on average (0.23 eV, and at worst 32% too low, for Pt in Pt) for self-diffusion in 9 metals, and 6% off on average (0.22 eV, and at worst 17% too high, for Al in Zr) for 14 solutes in Ni, W, Ti and Zr. Differences between guests in one host were off by 0.28 eV, which is 74% of their mean size, and 10 of the 11 over 0.3 eV had the right sign. That misses our mark for the differences. The barrier wasn't checked apart from the other terms. In tests, a final mesh 1.6 times as dense moved 9 barriers by 0.01 eV on average (0.4% of their size, and 0.03 eV at most), and 21 vacancies' formation energies by 0.03 eV on average (1.4% of their size, and 0.13 eV at most). Cells of twice the size moved 14 barriers by 0.09 eV on average (3.0% of their size, and 0.39 eV at most), and 12 vacancies' formation energies by 0.07 eV on average (2.3% of their size, and 0.29 eV at most). VASP in our DFT code's place moved 7 barriers by 0.01 eV on average (0.3% of their size, and 0.02 eV at most), and 4 vacancies' formation energies by 0.01 eV on average (0.3% of their size, and 0.02 eV at most). The search can miss a lower path or form. Of 53 routes that a test searched again, twice as hard and with other potentials, 4 ended with a saddle or a resting form over 0.1 eV lower, and 2 with one that much higher, by up to 23% of the barrier. Binding energies are less sure in proportion. The denser mesh moved 7 of them by 0.03 eV on average (9% of their size, and 0.06 eV at most), and the larger cells moved 10 by 0.04 eV (10%, and 0.14 eV at most).", "host": {"name": "Ru", "structure": "hexagonal close-packed", "space_group": "P6_3/mmc (194)", "r²SCAN lattice constants, Å": [2.704, 2.704, 4.263], "r²SCAN bulk modulus, GPa": 338, "supercell": "96 sites, at least 10.82 Å from their images"}, "values": {"migration barrier, eV": {"r²SCAN": 2.32, "PBEsol": 2.4, "RPBE": 2.12, "optB86b-vdW": 2.28}, "vacancy's formation energy, eV": {"r²SCAN": 2.82, "PBEsol": 3.04, "RPBE": 2.65, "optB86b-vdW": 2.93}, "activation energy with equilibrium vacancies, eV": {"r²SCAN": 4.71, "PBEsol": 5.01, "RPBE": 4.36, "optB86b-vdW": 4.8}, "binding energy of the lowest pair, eV": {"r²SCAN": 0.43, "PBEsol": 0.43, "RPBE": 0.41, "optB86b-vdW": 0.41}, "activation energy at a fixed concentration of vacancies, eV": {"r²SCAN": 1.89, "PBEsol": 1.97, "RPBE": 1.72, "optB86b-vdW": 1.87}, "r²SCAN binding energy of a pair 4.26 Å apart, partly with the quicker settings, eV": 0.05, "the path's highest hop that moves the guest": {"in which": "the guest moves 2.52 Å", "its top over the lowest pair, eV": {"r²SCAN": 1.39, "PBEsol": 1.48, "RPBE": 1.28, "optB86b-vdW": 1.4}}, "directions": "That barrier is for travel within the (0 0 1) plane or any equivalent. A vacancy that goes further than 4.8 Å from the guest wasn't tried, and might open more directions at that barrier.", "migration barrier in all three dimensions (an upper bound), eV": {"r²SCAN": 2.35, "PBEsol": 2.44, "RPBE": 2.15, "optB86b-vdW": 2.3}, "agreement": "r²SCAN, PBEsol, RPBE and optB86b-vdW put the migration barrier from 2.12 to 2.40 eV, a spread of 12% of r²SCAN's value."}, "rates": {"about": "Each is log₁₀ of a rate in s⁻¹, as ν exp(−E/kT) with that functional's energy. ν is 4.1 THz, the frequency in a sine-shaped well of the limiting hop's r²SCAN height, length and mass. That leaves out the entropy and the number of equivalent hops, which can add two or more decades, and an error of 0.1 eV is 0.75 decades at 400 °C.", "one pair's passages over the highest saddle": {"100 °C": {"r²SCAN": -18.7, "PBEsol": -19.8, "RPBE": -16.1, "optB86b-vdW": -18.2}, "400 °C": {"r²SCAN": -4.8, "PBEsol": -5.4, "RPBE": -3.3, "optB86b-vdW": -4.5}, "800 °C": {"r²SCAN": 1.7, "PBEsol": 1.3, "RPBE": 2.6, "optB86b-vdW": 1.9}}, "one guest atom's, with equilibrium vacancies": {"100 °C": {"r²SCAN": -51.0, "PBEsol": -55.1, "RPBE": -46.3, "optB86b-vdW": -52.3}, "400 °C": {"r²SCAN": -22.6, "PBEsol": -24.9, "RPBE": -20.1, "optB86b-vdW": -23.4}, "800 °C": {"r²SCAN": -9.5, "PBEsol": -10.9, "RPBE": -7.9, "optB86b-vdW": -10.0}}}, "the lowest form, in r²SCAN": {"form": "The guest is on a site of Ru, 0.1 Å from its centre. Empty site: Ru (2.5 Å from the guest).", "guest's nearest atoms' distances, Å": {"Ru": [2.65, 2.65, 2.69, 2.69, 2.71, 2.74, 2.74, 2.76, 2.76, 2.78, 2.78]}, "guest's Bader charge, e": -0.11, "guest's Bader volume, Å³": 14.8, "guest's moment, μB": 0.0, "relaxation volume, Å³": -1.2, "atoms around the guest (x y z from it, Å)": "Ru -1.43 -0.76 2.10; Ru -0.06 1.62 2.10; Ru 2.69 0.00 -0.09; Ru 1.34 -2.33 -0.09; Ru 1.32 -0.76 -2.25; Ru -1.42 -2.34 -0.07; Ru 1.32 2.40 -0.07; Ru -1.41 -0.76 -2.25; Ru -0.05 1.60 -2.25; Ru -2.78 0.02 -0.09; Ru -1.41 2.40 -0.09"}, "the highest saddle, in r²SCAN": {"on a hop in which": "an atom of Ru moves 2.64 Å", "that atom's nearest atoms' distances, Å": {"Ru": [2.4, 2.43, 2.44, 2.54, 2.8, 2.81, 2.83, 2.84]}, "guest's nearest atoms' distances, Å": {"Ru": [2.66, 2.66, 2.7, 2.7, 2.71, 2.71, 2.74, 2.74, 2.79, 2.8, 2.81]}, "guest's Bader charge, e": -0.11, "guest's Bader volume, Å³": 14.6, "guest's moment, μB": 0.0, "relaxation volume, Å³": 1.8, "atoms around the guest (x y z from it, Å)": "Ru 1.28 -0.79 2.19; Ru 1.28 -0.80 -2.19; Ru -0.12 1.59 -2.18; Ru -0.12 1.59 2.18; Ru 1.23 2.42 0.00; Ru 1.24 -2.41 0.00; Ru -1.47 -0.77 -2.18; Ru -1.47 -0.77 2.18; Ru -1.48 -2.36 0.00; Ru -1.49 2.37 0.00; Ru -2.81 0.00 0.00"}, "path": {"about": "Energies here are r²SCAN's with the quicker settings, over form A, which is the lowest with the final ones. These hops can be repeated without end, and each round advances the guest by 2.34 Å along [1 -1 0] on average.", "forms": {"A": {"energy, eV": 0.0, "form": "The guest is on a site of Ru, 0.1 Å from its centre. Empty site: Ru (2.5 Å from the guest)."}, "B": {"energy, eV": 0.07, "form": "The guest is on a site of Ru, 0.09 Å from its centre. Empty site: Ru (2.6 Å from the guest)."}, "C": {"energy, eV": 0.39, "form": "The guest is on a site of Ru, 0.0 Å from its centre. Empty site: Ru (4.7 Å from the guest)."}}, "hops": [{"from": "B", "to": "C", "in which": "an atom of Ru moves 2.64 Å", "top, eV": 2.48}, {"from": "C", "to": "B", "in which": "an atom of Ru moves 2.64 Å", "top, eV": 2.48}, {"from": "B", "to": "B", "in which": "an atom of Ru moves 2.76 Å", "top, eV": 2.38}, {"from": "B", "to": "B", "in which": "the guest moves 2.52 Å", "top, eV": 1.44}]}, "run_times": ["r²SCAN relaxation of the perfect supercell, in our DFT code (96 atoms): 94 s on 16 vCPUs (AMD EPYC).", "r²SCAN single points at the full cutoff, on the fine mesh with a search for lower electronic states, and on the coarse mesh, in our DFT code, 10 runs (95 to 96 atoms): 882 to 2,490 s each on 16 vCPUs (AMD EPYC, Intel Xeon).", "single points in PBEsol, RPBE, optB86b-vdW, in our DFT code, 4 runs (95 to 96 atoms): 179 to 3,179 s each on 8 vCPUs (AMD EPYC).", "relaxations of a reference crystal or molecule in each functional, in our DFT code, 4 runs (2 to 4 atoms): 5 to 13 s each on 8 vCPUs (AMD EPYC).", "a search for forms and paths with the learned potential PET-OMat-S 1.0, which only proposes structures (95 atoms): 190 s on 8 vCPUs (AMD EPYC).", "a stretch of the search for the lowest path, which is many r²SCAN relaxations and elastic bands, in our DFT code, 2 runs (95 atoms): 1,427 to 2,707 s each on 16 vCPUs (AMD EPYC).", "a search for single sites' forms with the learned potential PET-OMat-S 1.0, which only proposes structures, 2 runs (95 to 96 atoms): 49 to 113 s each on 4 vCPUs (AMD EPYC).", "r²SCAN relaxations of one site, in our DFT code, 2 runs (95 to 96 atoms): 80 to 110 s each on 8 vCPUs (AMD EPYC)."]}